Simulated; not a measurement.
{"material": "amorphous SiO₂/largely crystalline HfO₂ with an oxide layer of 75% Be and 25% In", "family": "dipole layers between amorphous silica and largely crystalline hafnia", "design": {"dopant": "In", "codopant": "Be", "share": 75}, "added_cations_1e14_per_cm2": {"Be": 5.44, "In": 1.81}, "method": "Learned potentials made this structure. NEP89 quenched the two films, and PET-MAD relaxed them, and then, with every mass set to 25 u, melted the middle of the stack at 5000 K, held it at 3200 K for 4.5 ps, cooled it to 1400 K in 9 ps and then to 100 K, and relaxed it. r²SCAN at 500 eV (PAW, Γ point, dipole correction) then relaxed it for up to 12 steps, towards 0.12 eV/Å. Atoms tagged 0 stayed where the potentials put them, and those tagged 2 moved as one body. The undoped stacks' and crystalline oxides' values were calculated beforehand in the DFT code, with the same PAW files. A threshold shift is the vacuum step of a blank, which is the same stack with a layer of HfO₂, less this stack's.", "check_against_measurements": "This method missed its check: for six elements, differences between mean shifts were 0.32 V off, where 0.25 was allowed and predicting no change gives 0.44. That supports a large change's direction, and not its size. The other quantities are unchecked. No measured shift was compared for Be. No measured shift was compared for In.", "limits": "There is no silicon channel, gate metal or fixed charge, and the layer was put at the interface by hand. The potentials have no explicit long-range electrostatics. PET-MAD's energies favour large dipoles more than r²SCAN's do, so it probably exaggerates differences between layers. The slab's free faces can set its gap. The melt's height is fixed by an assumed volume for each oxide, which the added thickness mostly repeats.", "note": "This is one small glass. Its step scatters from glass to glass by 0.6 to 1.2 V, depending on the layer, so only the mean of many is a prediction. A state's shares are as the DFT code divides it among the atoms, and another division would give other shares.", "zero_of_the_shifts": "The blank only adds HfO₂ to HfO₂, which should shift nothing, yet its vacuum step lies 0.26 ± 0.05 V from that of the stack with no layer, for an unknown cause. So the zero of these shifts is unsure by about that much, and those from the blank were mostly more negative than the measured ones.", "threshold_shift_of_all_cells_V": {"mean": 0.143, "standard_error": 0.076, "cells": 128, "mean_from_the_stack_with_no_layer": 0.407}, "r2SCAN": {"vacuum_step_hafnia_less_silica_eV": -0.336, "slab_gap_eV": 2.351, "highest_filled_state_shares": {"Si": 0.0, "O": 0.95, "Hf": 0.05, "Be": 0.0, "In": 0.0}, "lowest_empty_state_shares": {"Si": 0.04, "O": 0.51, "Hf": 0.0, "Be": 0.02, "In": 0.43}, "threshold_shift_V": -0.931, "largest_force_left_eV_per_angstrom": 0.118, "dopants": {"Be": {"effective_coordination_number": 3.26, "oxygen_bond_angstrom": 1.573, "share_of_its_oxygens_on_Si": 0.44, "share_of_its_oxygens_on_Hf": 0.61}, "In": {"effective_coordination_number": 3.28, "oxygen_bond_angstrom": 2.03, "share_of_its_oxygens_on_Si": 0.71, "share_of_its_oxygens_on_Hf": 0.29}}, "Si_O_Si_bridges": 41, "oxygens_on_one_Si": 14, "O_O_bonds": 0}, "structure_from_the_learned_potentials": {"cell_angstrom": [10.5, 10.5, 28.0], "elements": "Si O Si O O O O O O Si O O Si O O O Si O O O Si O O O Si O O O O O Si O Si Si Si Si Si Si O O O O O Si Si O O O Si O O Si O Si Si O O Si O Si O O O O Si O O O O O Si O O O O Hf O O O O Hf O O Hf O Hf Hf O O O O O Hf O Hf O Hf O Hf Hf Hf O Hf O Hf O Hf O Hf O O Hf O O Hf O Hf O O O O O O Hf Hf Hf Hf O O O O Hf O O O O O O O O O Hf O O O Be Be O O In O Be O Be O Be O O O Be In", "tags": "11010110011110111000000011111010111100011100100100101001100110111001000112222112122212121111211211121212221122211211221112111221122222221111221211111111111111111", "positions_angstrom": [[8.45, 5.393, 11.312], [7.52, 10.38, 14.939], [9.562, 9.841, 6.5], [0.432, 9.124, 12.099], [8.583, 8.67, 5.892], [2.721, 5.473, 12.353], [2.229, 8.64, 14.02], [3.155, 3.699, 8.055], [9.185, 4.072, 5.795], [4.603, 0.566, 15.748], [3.137, 1.14, 9.326], [1.347, 9.716, 9.766], [8.1, 7.722, 9.572], [2.905, 9.26, 7.787], [7.054, 8.336, 10.646], [5.56, 3.277, 9.875], [2.821, 10.044, 9.188], [1.441, 1.63, 7.49], [7.373, 2.01, 5.974], [2.531, 6.176, 7.505], [7.741, 3.559, 6.426], [5.068, 5.57, 7.784], [2.299, 7.861, 5.564], [6.284, 1.317, 8.246], [2.003, 4.426, 13.322], [1.271, 3.071, 9.827], [8.849, 6.423, 12.476], [4.339, 9.74, 18.084], [8.117, 10.389, 11.808], [8.574, 0.166, 7.516], [4.08, 9.222, 11.572], [7.752, 3.458, 8.081], [2.856, 6.534, 11.144], [6.842, 2.575, 9.123], [1.592, 9.747, 13.082], [8.432, 1.469, 11.695], [7.122, 0.737, 6.989], [2.515, 6.272, 5.887], [0.587, 4.054, 7.51], [9.145, 7.899, 17.62], [10.001, 1.746, 11.381], [3.49, 5.668, 9.91], [2.121, 0.061, 5.586], [1.067, 1.28, 5.921], [6.982, 9.261, 11.943], [4.037, 5.784, 5.41], [10.129, 0.573, 5.587], [1.463, 7.211, 10.641], [3.575, 5.255, 8.339], [0.416, 9.106, 7.011], [9.724, 4.364, 11.067], [7.108, 8.424, 6.59], [7.135, 8.398, 13.311], [5.492, 5.781, 6.224], [1.964, 9.177, 6.461], [9.595, 8.369, 9.835], [4.052, 9.356, 9.975], [1.657, 3.068, 8.227], [7.347, 8.009, 8.15], [0.262, 3.15, 11.123], [8.258, 6.147, 9.859], [6.373, 9.893, 6.431], [7.1, 4.63, 11.67], [3.033, 3.498, 14.234], [0.53, 8.573, 10.571], [0.985, 2.749, 5.212], [1.237, 5.369, 5.339], [7.691, 2.024, 10.367], [6.233, 7.219, 5.958], [6.572, 4.59, 5.898], [0.334, 4.105, 5.909], [5.475, 9.878, 12.08], [8.771, 5.505, 16.497], [2.348, 8.147, 20.967], [0.584, 3.214, 22.782], [4.096, 7.034, 21.254], [5.842, 5.627, 20.768], [9.562, 0.292, 16.88], [3.334, 4.25, 18.266], [7.601, 0.407, 22.719], [5.231, 8.14, 17.059], [4.092, 3.218, 22.781], [0.591, 0.405, 22.725], [4.09, 1.783, 21.256], [7.69, 1.533, 18.99], [0.596, 7.031, 21.261], [9.269, 1.962, 17.826], [7.588, 3.217, 22.778], [9.892, 3.918, 18.544], [6.931, 8.112, 15.896], [5.794, 1.185, 16.695], [8.161, 2.746, 16.248], [9.339, 4.366, 22.355], [6.836, 9.208, 18.243], [5.011, 5.14, 18.752], [2.335, 0.37, 20.77], [9.413, 5.905, 18.596], [0.958, 5.564, 17.216], [7.056, 1.835, 14.833], [2.338, 4.366, 22.356], [2.566, 0.384, 18.585], [5.84, 2.898, 20.96], [2.09, 7.352, 17.994], [4.089, 5.658, 22.722], [0.586, 1.78, 21.253], [4.103, 8.466, 22.782], [10.435, 6.272, 15.532], [0.813, 2.82, 16.45], [5.841, 4.368, 22.35], [7.596, 8.466, 22.78], [5.847, 8.15, 20.959], [6.953, 4.6, 16.386], [0.936, 1.769, 18.874], [9.339, 5.626, 20.775], [1.409, 3.73, 18.054], [5.97, 3.683, 14.857], [9.349, 9.619, 22.351], [9.35, 8.148, 20.967], [0.924, 5.166, 14.254], [3.094, 0.84, 16.362], [7.62, 6.748, 19.16], [0.601, 8.463, 22.788], [9.368, 7.806, 14.651], [5.908, 0.498, 18.651], [8.772, 9.127, 16.095], [7.592, 1.782, 21.249], [5.849, 9.616, 22.351], [0.531, 6.852, 19.231], [4.824, 3.146, 12.296], [5.844, 0.374, 20.768], [7.587, 5.659, 22.728], [7.596, 7.034, 21.255], [4.093, 0.407, 22.724], [2.338, 2.894, 20.97], [9.345, 0.373, 20.764], [2.333, 5.622, 20.772], [6.495, 3.958, 18.138], [4.864, 1.471, 14.398], [3.402, 7.613, 16.37], [4.047, 7.008, 18.936], [0.59, 5.655, 22.732], [2.348, 9.616, 22.356], [1.685, 9.199, 18.401], [9.338, 2.901, 20.962], [5.618, 6.05, 17.021], [7.866, 8.1, 18.463], [2.31, 8.126, 15.395], [4.99, 9.526, 15.36], [0.988, 0.531, 13.831], [1.834, 1.874, 15.007], [4.168, 1.552, 19.166], [4.647, 3.059, 13.951], [3.86, 7.639, 11.806], [5.92, 3.832, 11.369], [7.912, 2.127, 13.075], [8.444, 7.493, 13.429], [2.917, 10.226, 12.148], [1.0, 7.825, 16.18], [1.3, 3.286, 12.384], [6.511, 9.112, 14.734], [3.941, 2.131, 10.806]]}, "structure_after_r2SCAN": {"cell_angstrom": [10.5, 10.5, 28.0], "elements": "Si O Si O O O O O O Si O O Si O O O Si O O O Si O O O Si O O O O O Si O Si Si Si Si Si Si O O O O O Si Si O O O Si O O Si O Si Si O O Si O Si O O O O Si O O O O O Si O O O O Hf O O O O Hf O O Hf O Hf Hf O O O O O Hf O Hf O Hf O Hf Hf Hf O Hf O Hf O Hf O Hf O O Hf O O Hf O Hf O O O O O O Hf Hf Hf Hf O O O O Hf O O O O O O O O O Hf O O O Be Be O O In O Be O Be O Be O O O Be In", "tags": "11010110011110111000000011111010111100011100100100101001100110111001000112222112122212121111211211121212221122211211221112111221122222221111221211111111111111111", "positions_angstrom": [[8.51, 5.34, 11.264], [7.553, 10.246, 14.896], [9.562, 9.841, 6.5], [0.451, 9.044, 12.078], [8.583, 8.67, 5.892], [2.743, 5.419, 12.344], [2.264, 8.548, 13.979], [3.155, 3.699, 8.055], [9.185, 4.072, 5.795], [4.616, 0.421, 15.662], [3.151, 1.111, 9.335], [1.363, 9.672, 9.762], [8.133, 7.652, 9.543], [2.905, 9.26, 7.787], [7.079, 8.217, 10.629], [5.587, 3.259, 9.883], [2.836, 10.019, 9.2], [1.441, 1.63, 7.49], [7.373, 2.01, 5.974], [2.531, 6.176, 7.505], [7.741, 3.559, 6.426], [5.068, 5.57, 7.784], [2.299, 7.861, 5.564], [6.284, 1.317, 8.246], [2.052, 4.332, 13.291], [1.276, 3.031, 9.804], [8.928, 6.4, 12.387], [4.362, 9.572, 17.992], [8.149, 10.3, 11.713], [8.574, 0.166, 7.516], [4.119, 9.161, 11.548], [7.752, 3.458, 8.081], [2.879, 6.486, 11.146], [6.856, 2.563, 9.126], [1.619, 9.658, 13.054], [8.462, 1.384, 11.654], [7.122, 0.737, 6.989], [2.515, 6.272, 5.887], [0.587, 4.054, 7.51], [9.161, 7.73, 17.564], [10.035, 1.672, 11.364], [3.505, 5.626, 9.909], [2.121, 0.061, 5.586], [1.067, 1.28, 5.921], [7.021, 9.173, 11.904], [4.037, 5.784, 5.41], [10.129, 0.573, 5.587], [1.496, 7.16, 10.618], [3.575, 5.255, 8.339], [0.416, 9.106, 7.011], [9.774, 4.295, 11.066], [7.108, 8.424, 6.59], [7.19, 8.308, 13.262], [5.492, 5.781, 6.224], [1.964, 9.177, 6.461], [9.624, 8.307, 9.798], [4.078, 9.308, 9.95], [1.657, 3.068, 8.227], [7.347, 8.009, 8.15], [0.297, 3.072, 11.114], [8.319, 6.072, 9.794], [6.373, 9.893, 6.431], [7.162, 4.586, 11.643], [3.089, 3.428, 14.204], [0.551, 8.514, 10.551], [0.985, 2.749, 5.212], [1.237, 5.369, 5.339], [7.736, 1.98, 10.331], [6.233, 7.219, 5.958], [6.572, 4.59, 5.898], [0.334, 4.105, 5.909], [5.521, 9.802, 12.041], [8.798, 5.353, 16.416], [2.344, 7.945, 20.878], [0.581, 3.011, 22.693], [4.093, 6.831, 21.164], [5.838, 5.424, 20.678], [9.581, 0.147, 16.843], [3.367, 4.094, 18.164], [7.597, 0.204, 22.629], [5.246, 7.979, 16.963], [4.089, 3.015, 22.691], [0.587, 0.202, 22.635], [4.086, 1.58, 21.166], [7.682, 1.373, 18.913], [0.593, 6.828, 21.171], [9.291, 1.813, 17.792], [7.584, 3.014, 22.688], [9.911, 3.76, 18.463], [6.952, 7.954, 15.815], [5.804, 1.038, 16.614], [8.19, 2.595, 16.192], [9.335, 4.164, 22.266], [6.879, 9.057, 18.149], [5.044, 4.977, 18.659], [2.331, 0.168, 20.681], [9.417, 5.735, 18.525], [0.984, 5.391, 17.128], [7.082, 1.689, 14.8], [2.334, 4.163, 22.266], [2.571, 0.197, 18.496], [5.836, 2.696, 20.871], [2.121, 7.149, 17.92], [4.085, 5.455, 22.632], [0.582, 1.578, 21.164], [4.099, 8.263, 22.692], [10.458, 6.131, 15.476], [0.856, 2.676, 16.391], [5.838, 4.165, 22.26], [7.592, 8.264, 22.69], [5.843, 7.948, 20.869], [6.986, 4.466, 16.304], [0.93, 1.597, 18.796], [9.336, 5.424, 20.685], [1.437, 3.573, 17.996], [5.997, 3.542, 14.796], [9.346, 9.416, 22.262], [9.346, 7.946, 20.877], [0.913, 5.019, 14.179], [3.108, 0.668, 16.279], [7.601, 6.575, 19.065], [0.597, 8.261, 22.698], [9.407, 7.695, 14.613], [5.916, 0.332, 18.57], [8.789, 8.984, 16.071], [7.588, 1.58, 21.16], [5.845, 9.413, 22.261], [0.541, 6.668, 19.142], [4.872, 3.095, 12.284], [5.84, 0.171, 20.678], [7.584, 5.456, 22.638], [7.592, 6.831, 21.165], [4.089, 0.204, 22.634], [2.334, 2.692, 20.881], [9.341, 0.171, 20.674], [2.329, 5.42, 20.682], [6.53, 3.809, 18.052], [4.861, 1.347, 14.325], [3.434, 7.445, 16.28], [4.065, 6.837, 18.853], [0.587, 5.453, 22.643], [2.344, 9.413, 22.266], [1.732, 8.999, 18.316], [9.335, 2.698, 20.872], [5.645, 5.894, 16.934], [7.875, 7.928, 18.392], [2.33, 7.986, 15.345], [5.025, 9.389, 15.27], [1.013, 0.448, 13.779], [1.897, 1.778, 14.947], [4.168, 1.366, 19.078], [4.694, 2.959, 13.923], [3.905, 7.579, 11.782], [5.964, 3.792, 11.376], [7.927, 2.017, 13.031], [8.506, 7.428, 13.381], [2.942, 10.146, 12.121], [1.03, 7.669, 16.121], [1.402, 3.184, 12.318], [6.552, 8.987, 14.69], [3.945, 2.125, 10.801]]}, "run_times": ["melt and quench of 2 cells with the learned potential PET-MAD, 64 runs (161 atoms): 4,097 to 6,039 s each on 4 vCPUs (AMD EPYC).", "r²SCAN relaxation, 128 runs (161 atoms): 120 to 942 s each on 16 vCPUs (AMD EPYC, Intel Xeon).", "HSE06 single point, 4 runs (161 atoms): 430 to 622 s each on 16 vCPUs (AMD EPYC)."]}